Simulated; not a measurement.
{"formula": "SrAsS3", "space_group": "P1", "property": "orbital make-up of the electronic states", "method": {"name": "r²SCAN+rVV10, with Löwdin's projections of the states", "program": "our DFT code", "known_error": "In our tests on 61 crystals, our DFT code and VASP agreed within 0.05 eV on a centre and 1 point on a share nine times in ten, but another choice of orbitals often changes a share by 10 to 60% of itself, and typically moves a centre by 0.1 eV, or by 0.3 for an early metal's d and 0.7 for a metal's p."}, "notes": ["Our DFT code projects the states on free atoms' orbitals, made orthogonal by Löwdin's method, and our own script averages over energy, so counts and shares are approximate.", "A shell's centre is the mean energy of the middle 80% of its filled states, over all its element's atoms, and its marks are the means around their 10% and 90% points. Its count includes its share of the bonds, so a formally empty shell has one too.", "Energies are from the valence-band top, and states are counted down to −17 eV. A shell may have gaps between its marks, so its centre is a mean and needn't be a level. Weight in a distant band can pull a mark far out, and the centre too.", "The shares of the highest filled and the lowest empty state are means over any states that are degenerate with them. Those within 0.3 eV can differ, since a flatter band nearby can outweigh that state.", "The rest of the states lies in shells that aren't named, such as most elements' outer s, or in no orbital, as between the atoms. Most metals' empty p shells aren't projected on, so their neighbours' counts and shares take in part of that weight.", "The empty d shell of Sr is projected on for the shares, and not for the counts.", "The d shell of Sr is wide enough to take in part of the neighbours' states, so its weight in the filled states can be too high.", "The remaining notes are on the crystal's structure and ground state.", "The gap in r²SCAN+rVV10 is typically 20 to 30% too narrow, by our tests."], "structure": {"cell": {"a": 5.313, "b": 6.958, "c": 8.044, "alpha": 78.35, "beta": 87.35, "gamma": 70.89}, "sites": [["Sr", "1a", 0, 0, 0], ["Sr", "1a", 0.2283, 0.3396, 0.3393], ["As", "1a", 0.0034, 0.7975, 0.4621], ["As", "1a", 0.1028, 0.485, 0.857], ["S", "1a", 0.2461, 0.7445, 0.7213], ["S", "1a", 0.3553, 0.7338, 0.2993], ["S", "1a", 0.4094, 0.2258, 0.0071], ["S", "1a", 0.8179, 0.1335, 0.3674], ["S", "1a", 0.8229, 0.6128, 0.0414], ["S", "1a", 0.9489, 0.3487, 0.6848]], "relaxed_in": "r²SCAN+rVV10", "starting_structure": "a calculated one from the Alexandria database"}, "values": {"filled_shells": {"As 4s": {"electrons_per_atom": 1.6, "centre_eV": -11.57, "lower_mark_eV": -15.4, "upper_mark_eV": -4.9}, "As 4p": {"electrons_per_atom": 2.8, "centre_eV": null, "lower_mark_eV": null, "upper_mark_eV": -2.0}, "S 3p": {"electrons_per_atom": 4.8, "centre_eV": -2.02, "lower_mark_eV": -5.3, "upper_mark_eV": -0.5}}, "shares_within_0.3_eV_of_the_valence_band_top_percent": {"S 3p": 78, "As 4p": 10, "As 4s": 7, "Sr 4d": 3, "the rest": 3}, "shares_within_0.3_eV_of_the_conduction_band_bottom_percent": {"S 3p": 50, "As 4s": 22, "Sr 4d": 11, "As 4p": 9, "the rest": 8}, "shares_of_the_highest_filled_state_percent": {"S 3p": 79, "As 4p": 8, "As 4s": 7, "Sr 4d": 3, "the rest": 3}, "shares_of_the_lowest_empty_state_percent": {"S 3p": 47, "As 4s": 22, "Sr 4d": 12, "As 4p": 10, "the rest": 9}}, "ground_state": {"method": "r²SCAN+rVV10", "program": "our DFT code", "energy_above_hull_meV_per_atom": 102, "magnetic_order": "none"}, "notes_on_the_results": {"notes": ["Part of As 4p lies far down, among the s bands, which pull its lower mark down to −12.5 eV, and can pull its centre too, which comes out at −5.64 eV, so neither is given as a value.", "The remaining notes are on the crystal's structure and ground state.", "The crystal lies 102 meV per atom above another structure of this formula, one built by analogy with a form of SrPS₃, in space group P2_1/c."]}, "run_times": {"this_property": ["Our DFT code, r²SCAN+rVV10 single point with density of states, 2 runs (10 atoms, 80 k-points, 693-point k-mesh for the density of states): 1.8 to 2.1 min each on 16 vCPUs (Intel Xeon).", "Of these, the runs added for the analysis of the shells (methods run: r²SCAN+rVV10) used 34 vCPU-minutes.", "Of these, the runs added for the analysis of the band edges (methods run: r²SCAN+rVV10) used 28 vCPU-minutes.", "A calculation may also rest on runs that weren't added for it."]}}